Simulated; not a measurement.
{"formula": "KNa2CuF8", "space_group": "P-1", "property": "altermagnetism and spin splitting", "method": {"name": "r²SCAN", "program": "dft", "known_error": "Its classing of a given order agreed with a second analysis for all 137 antiferromagnets in our tests, so it is as sure as the calculated order and structure."}, "notes": ["In the calculated order, spins are opposed in all of the Cu–Cu pairs at 4.60 Å and in none at 5.18 Å. The real crystal's pattern can be another.", "The remaining notes are on the crystal's structure and ground state.", "r²SCAN can choose the wrong magnetic order, or give one to a crystal that really has none."], "caution": "The crystal's structure or ground state is in some doubt; see the notes after the results.", "structure": {"cell": {"a": 4.602, "b": 5.182, "c": 7.021, "alpha": 87.85, "beta": 70.61, "gamma": 82.38}, "sites": [["K", "1a", 0, 0, 0], ["Na", "2i", 0.3625, 0.4687, 0.3079], ["Cu", "1b", 0, 0, 0.5], ["F", "2i", 0.124, 0.2424, 0.613], ["F", "2i", 0.2132, 0.7284, 0.6087], ["F", "2i", 0.2866, 0.4923, 1.0006], ["F", "2i", 0.3322, 0.0053, 0.2721]], "relaxed_in": "r²SCAN", "starting_structure": "a calculated one from the Alexandria database"}, "values": {"is_altermagnet": false, "largest_spin_moment_within_a_sphere_μB": 0.56}, "ground_state": {"method": "r²SCAN", "program": "dft", "energy_above_hull_meV_per_atom": 46, "magnetic_order": "antiferromagnetic"}, "notes_on_the_results": {"notes": ["It isn't an altermagnet, since a translation takes one spin's atoms to the other's, which makes the two spins' bands the same at every k-point. None of the orders that were searched is one.", "The remaining notes are on the crystal's structure and ground state.", "Without a U, the gap in r²SCAN of a compound with moments on an open d shell can be several times too narrow."]}}